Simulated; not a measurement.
{"formula": "CsCdBr3", "space_group": "P6_3/mmc", "property": "doping limits", "method": {"name": "r²SCAN+rVV10 supercells of the charged native defects, at one k-point, corrected for their size, and set against HSE06's band edges", "program": "VASP 6.6.1, with our DFT code for the band edges and the permittivity, and pydefect 0.10.1 for the correction", "known_error": "Where two crystals' limits differed by 0.75 eV or more, the one with the lower value had reached the higher measured carrier density in 26 of 26 p-type pairs, mostly against three oxides, and 36 of 47 n-type ones, and in wide gaps the limits can be too hopeful by 0.7 eV or more."}, "notes": ["The limits are from vacancies of Cs, Cd and Br; interstitial Cs, Cd and Br; the antisites Br on Cs, Br on Cd, Cs on Br, Cd on Br, Cd on Cs and Cs on Cd. Net charges are in brackets, with any spin. With its electrons paired, each is taken at its usual charges, or, if it has none, at growing charges of both signs, up to one that is too great for it, and beyond 4 only as far as its ions' full charges lead. Unpaired electrons are tried where one of those states has a level for them. A listed state needn't be the defect's stable one anywhere in the gap, and at a high charge may include carriers that the host traps beside it. The supercell has 50 atoms, and its images lie 10.1 Å apart. There, at one mean-value k-point, away from Γ, VASP relaxed 58 defect structures with PBEsol, and then, with r²SCAN+rVV10, each defect's best at each charge that it held. A relaxation stops, often at its first step in the second functional, once it is predicted to gain under 4 meV more in the first or 8 meV in the second, and that gain is counted. One that runs out of steps may have up to 50 meV left. The size correction (after Kumagai and Oba) uses a static permittivity of 6.8 to 10.9 by axis.", "A limit is the Fermi level at which the first of these native defects costs nothing, and says nothing of whether a dopant dissolves or is shallow. The growth may be as rich in Br as the element is at 0 K, and isn't limited by the hot gas.", "The remaining notes are on the crystal's structure and ground state.", "The gap of a halide in r²SCAN+rVV10 is typically 25 to 35% too narrow, by our tests."], "caution": "Some of these results are doubtful; see the notes after them.", "values": {"host_band_gap_eV": 4.12, "p_type_limit_above_valence_band_eV": 0.03, "n_type_limit_below_conduction_band_eV": 0.85, "growth_for_these_limits": "the best for each doping", "are_only_lower_bounds": true}, "structure": {"cell": {"a": 7.637, "c": 6.656}, "sites": [["Cs", "2c", "1/3", "2/3", 0.25], ["Cd", "2a", 0, 0, 0], ["Br", "6h", 0.8321, 0.6642, 0.25]], "relaxed_in": "r²SCAN+rVV10", "starting_structure": "a measured one from the Crystallography Open Database"}, "ground_state": {"method": "r²SCAN+rVV10", "program": "our DFT code", "energy_above_hull_meV_per_atom": 0, "magnetic_order": "none"}, "notes_on_the_results": {"notes": ["Aligned by the mean electrostatic potential, HSE06's valence-band top lies 0.41 eV below r²SCAN+rVV10's, and its conduction-band bottom 0.19 eV above r²SCAN+rVV10's, whose gap is 3.51 eV with the supercell's settings. The chemical potentials are bounded by the crystal's competing phases, calculated in our DFT code with r²SCAN+rVV10 at 0 K. Any lower form of its own formula is ignored.", "p-type limit: 0.03 eV, counted from the valence-band top into the gap. With the Fermi level there, the Br vacancy (+) costs nothing. This is in the growth that favours p-type doping most, with chemical potentials, counted from the elements at 0 K, of −4.30 eV for Cs, −3.06 eV for Cd and −0.04 eV for Br, in equilibrium with solid CdBr₂ from the Materials Project and solid CsBr₄ (structure by analogy). The limit depends on how stable solid CsBr₄ really is, for which only a predicted structure was used.", "In that growth, with the Fermi level at the valence-band top, the formation energies, in the order in which the donors would pin it, are −0.03 eV for the Br vacancy (+), 0.05 eV for interstitial Br (+), 0.67 eV for Cd on Br (3+), 0.55 eV for Cs on Br (2+), 0.59 eV for interstitial Cd (2+), 0.81 eV for Br on Cd (+), 0.87 eV for Cd on Cs (+), 2.58 eV for Cd on Br (2+, spin 1/2), 1.56 eV for interstitial Cs (+), 2.91 eV for interstitial Cd (+, spin 1/2), 3.45 eV for Cd on Br (+) and 3.62 eV for Cs on Br (+, spin 1/2). Around the Br vacancy (+), its 2 nearest Cd (at first 2.78 Å away) move about 0.25 Å outwards.", "n-type limit: 0.85 eV, counted from the conduction-band bottom into the gap. With the Fermi level there, the Cd vacancy (2−) costs nothing. This is in the growth that favours n-type doping most, with chemical potentials, counted from the elements at 0 K, of −2.44 eV for Cs, 0.00 eV for Cd and −1.68 eV for Br, in equilibrium with elemental Cd and solid CsBr from the Materials Project.", "In that growth, with the Fermi level at the conduction-band bottom, the formation energies, in the order in which the acceptors would pin it, are −1.70 eV for the Cd vacancy (2−), −0.34 eV for the Cs vacancy (−), −0.89 eV for Br on Cd (3−), 0.07 eV for the Br vacancy (−), 0.08 eV for Cs on Cd (−), 0.64 eV for Br on Cs (2−), 0.83 eV for interstitial Br (2−, spin 1/2), 1.04 eV for Br on Cd (2−, spin 1/2), 0.69 eV for interstitial Br (−), 1.36 eV for Cd on Br (−), 1.37 eV for the Cd vacancy (−, spin 1/2), 2.23 eV for Br on Cs (−, spin 1/2) and 2.86 eV for Br on Cd (−). Where a defect costs more at a greater charge, by these energies it never takes that charge with the Fermi level in the gap. For Br on Cs (4−), Cs on Br (2−) and Cs on Br (4−) there is only a rough estimate from PBEsol, by which each would pin the Fermi level later. Around the Cd vacancy (2−), its 6 nearest Br (at first 2.78 Å away) move about 0.2 Å outwards, and its 2 nearest Cd (at first 3.33 Å away) move about 0.3 Å inwards.", "HSE06 often falls short in a gap this wide. DD-RSH-CAM, a hybrid whose exact exchange follows the crystal's screening in r²SCAN, puts the band edges 5.7 eV apart, by our DFT code and without spin–orbit coupling. With its edges in place of HSE06's, the same defects would give a p-type limit of 0.97 eV and an n-type limit of 1.52 eV. In our tests on four oxides and nitrides, published n-type limits lay within about 0.2 eV of DD-RSH-CAM's, and three p-type ones between the two hybrids'.", "Br on Cs (2+), Br on Cs (+), Br on Cd (3+), Br on Cd (2+), Cs on Br (4+) and Cs on Br (3+) are left out, since each doesn't hold that charge here, and takes electrons from the valence band or from distant atoms. Cd on Br (3−) is left out, since it doesn't hold that charge here, and gives electrons to the conduction band or to distant atoms. Whether a defect holds a charge was tested only in PBEsol or r²SCAN, so a state that is left out might be held with the Fermi level between r²SCAN's band edge and HSE06's. The p-type limit lies beyond r²SCAN's own band edge, so such a state could pin the Fermi level sooner.", "A self-trapped hole in the perfect crystal, which isn't counted here, costs nothing with the Fermi level 0.40 eV above the valence-band top, so by this method it pins the Fermi level there first.", "The remaining notes are on the crystal's structure and ground state.", "The crystal's relaxation began in space group P6_3mc with 10 atoms in the primitive cell, and ended within 0.03 Å of the higher symmetry of space group P6_3/mmc."]}, "run_times": {"this_property": ["Our DFT code, r²SCAN single point, 2 runs (10 atoms): 8 s (36 k-points) and 14 s (150 k-points) on 4 vCPUs (AMD EPYC).", "Our DFT code, r²SCAN single point with band energies, 2 runs (10 atoms, 36 k-points): 10 s (bands at 8 k-points) and 17 s (bands at 40 k-points) on 4 vCPUs (AMD EPYC).", "Our DFT code, HSE06 single point with band energies (10 atoms, 3×3×3 k-mesh, bands at 1 k-point): 64 s on 16 vCPUs (Intel Xeon).", "Our DFT code, r²SCAN single point with band energies (10 atoms, 80 k-points, bands at 4 k-points): 14 s on 4 vCPUs (Intel Xeon 6975P-C).", "Our DFT code, r²SCAN DFPT Γ-point phonons, permittivity and Born charges with their ground state (10 atoms, 36 k-points, further k-points of its own for the field's response): 2.8 min on 4 vCPUs (Intel Xeon Platinum 8175M).", "pydefect, finite-size charge corrections, 83 runs: 2 to 4 s each on 4 vCPUs (AMD EPYC), summing to 3.3 min.", "Our DFT code, r²SCAN DFPT permittivity and Born charges with their ground state (10 atoms, 36 k-points, further k-points of its own for the field's response): 31 s on 4 vCPUs (AMD EPYC).", "Our DFT code, RPA@r²SCAN dielectric matrix at one q-point with its ground state (10 atoms, 2 k-points, 1,402 empty bands, 150 eV screening cutoff): 37 s on 16 vCPUs (AMD EPYC).", "Our DFT code, DD-RSH-CAM single point (10 atoms, 3×3×3 k-mesh): 25 s on 16 vCPUs (AMD EPYC).", "Our DFT code, DD-RSH-CAM's screened stand-in single point with band energies (10 atoms, 3×3×3 k-mesh, bands at 1 k-point): 77 s on 16 vCPUs (Intel Xeon).", "Its runs, timed or not, include those on the perfect crystal, and any on an element, but not those behind its hull of competing phases."]}}